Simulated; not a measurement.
{"property": "binding energies and charge levels of a defect pair", "host": "germanium", "formula": "Ge", "space_group": "Fd-3m", "defect": "C on a site of Ge next to N on a site of Ge", "symbol": "C_Ge–N_Ge", "method": "The defects' values and the gaps are calculated by DFT, and not measured. The main ones are the hybrid HSE06's, with r²SCAN's beside them where those were obtained. The program is the DFT code, a plane-wave PAW code, at 420 eV, with one mean-value k-point in each supercell. In every functional the cell is held at r²SCAN's lattice, and the host's sites and the distances between them are r²SCAN's. At each charge r²SCAN relaxed many starts in the small cell (sites, bonds made or broken, spins and random moves), and the best of those in the main cell. HSE06 then relaxed the best few at the charges that might be stable, with further starts where a carrier might settle on one atom. In the main cell the lowest states' energies add r²SCAN's change from that k-point to a 2×2×2 mesh. Charged cells have Kumagai and Oba's correction (Phys. Rev. B 89, 195205), by our own code, with the static permittivity. Band edges are the perfect crystal's in the same functional, a hybrid's from a coarse mesh plus r²SCAN's change to a fine one, and they aren't shifted to the measured gap. As a check of the size, r²SCAN's lowest structures were relaxed again in the large cell. There is no spin–orbit coupling, dispersion term or vibrational energy. Each run's spin is collinear and fixed. Open shells with no net spin were tried only on dangling bonds in a covalent crystal, or where some moments had turned over by themselves. Holes on separate anions were mostly tried only with parallel spins, so their net spin is undecided.", "known_error": "Against 60 measured levels of pairs, most of them in Si and none a deep one in an oxide, this method's HSE06 missed by 0.09 eV on average and by at most 0.42, so close levels or spins may be in the wrong order, and 14 of the 60 came out metastable or at or beyond a band's edge. Against 18 measured binding energies HSE06 missed by 0.21 eV on average and by at most 0.74, nearly always binding too strongly. Other functionals' values weren't checked against measurements. Levels in wide-gap oxides and nitrides are probably less sure, since they move with the share of exact exchange. The large cell moved about 95% of r²SCAN's levels and bindings by 0.09 eV or less, though it tends to move a layered host's further. Searching 61 defects again, with three times the random moves, found a lower state in HSE06 for 5 of them, by 0.2 to 0.5 eV, and at 7 of 183 stable charges.", "definitions": "The two parts are nearest neighbours of their kinds of site, and an interstitial lies beside its partner or on an atom beside it. A binding energy is the separate parts' energy less the pair's, so it's positive where they attract. At a fixed charge the parts share it in the cheapest way that their counted states allow, which may leave a hole (h⁺) or an electron (e⁻) to the crystal. At a given Fermi level each has its own stable charge, and electrons come and go at that level. A neutral defect is the lowest of its neutral state and its charged ones with their carriers given to the crystal, at the band's edge or self-trapped. Each charge has the lowest sites, shape and spin that were found for it, so a level may join states on unlike sites. Levels are thermodynamic. Stable charges, structures and unlabelled values are HSE06's. A level at or just beyond an edge is of a localised state, and may lie inside the real gap, above all where HSE06's is too narrow. Another functional's values are for the same charges, from its own valence band, and may lie outside its own gap. They're left out where no such state was obtained in it, or its lowest isn't counted. A state isn't counted if a carrier has over 30% of its weight spread on the far half of the atoms, so shallow, hydrogen-like levels are missing, and such a donor or acceptor shows as charged across the gap. Nor is one in which the host breaks down at an extreme charge, by joining its anions with more holes than the parts bring or by further atoms leaving their sites, though most that have a milder charge's shape do count, as do most pairs with v_O at +2. Such states weren't searched in full. A state's energy is its cell's less the perfect cell's, with its electrons exchanged at the valence band's top and no reservoir for its atoms. Its nearest atoms are in Å from its middle. An atom's moment is the spin in its share of the cell, which can be a neighbour's dangling bond's. A small v is a vacancy.", "notes_with_values_in_HSE06_unless_they_name_another_method": [], "band_gap_eV": {"HSE06": 0.75, "r2SCAN": 0.35}, "binding_energies": {"at_fixed_charge": [{"reaction": "C_Ge(0) + N_Ge(0) → C_Ge–N_Ge(0)", "binding_eV": {"HSE06": 0.42, "r2SCAN": 0.41, "r2SCAN_in_the_large_cell": 0.44}}, {"reaction": "C_Ge(0) + N_Ge(-1) → C_Ge–N_Ge(-1)", "binding_eV": {"HSE06": 0.44, "r2SCAN": 0.46, "r2SCAN_in_the_large_cell": 0.45}}, {"reaction": "C_Ge(0) + N_Ge(-1) + e⁻ → C_Ge–N_Ge(-2)", "binding_eV": {"HSE06": 0.64}}, {"reaction": "C_Ge(0) + N_Ge(-1) + 2 e⁻ → C_Ge–N_Ge(-3)", "binding_eV": {"HSE06": 0.82}}], "by_fermi_level_in_HSE06": [{"fermi_level": "the valence band's top", "reaction": "C_Ge(0) + N_Ge(+1) + e⁻ → C_Ge–N_Ge(0)", "binding_eV": {"HSE06": 0.12}}, {"fermi_level": "mid-gap", "reaction": "C_Ge(0) + N_Ge(0) + e⁻ → C_Ge–N_Ge(-1)", "binding_eV": {"HSE06": 0.44}}, {"fermi_level": "the conduction band's bottom", "reaction": "C_Ge(0) + N_Ge(-1) + 2 e⁻ → C_Ge–N_Ge(-3)", "binding_eV": {"HSE06": 0.82}}], "between_neutral_defects_in_HSE06": {"binding_eV": {"HSE06": 0.42}, "with_their_carriers_in_the_crystal": []}}, "stable_charges_in_HSE06": [0, -1, -2, -3], "charge_transition_levels": [{"transition": "(0/-1)", "above_valence_band_eV": {"HSE06": 0.36, "r2SCAN": 0.2, "r2SCAN_in_the_large_cell": 0.2}, "below_conduction_band_in_HSE06_eV": 0.39}, {"transition": "(-1/-2)", "above_valence_band_eV": {"HSE06": 0.54, "r2SCAN": 0.28, "r2SCAN_in_the_large_cell": 0.32}, "below_conduction_band_in_HSE06_eV": 0.2}, {"transition": "(-2/-3)", "above_valence_band_eV": {"HSE06": 0.57, "r2SCAN": 0.43, "r2SCAN_in_the_large_cell": 0.44}, "below_conduction_band_in_HSE06_eV": 0.18}], "parts_alone": {"C_Ge": {"stable_charges_in_HSE06": [0], "charge_transition_levels": []}, "N_Ge": {"stable_charges_in_HSE06": [1, 0, -1], "charge_transition_levels": [{"transition": "(+1/0)", "above_valence_band_eV": {"HSE06": 0.31, "r2SCAN": 0.06, "r2SCAN_in_the_large_cell": 0.13}, "below_conduction_band_in_HSE06_eV": 0.44}, {"transition": "(0/-1)", "above_valence_band_eV": {"HSE06": 0.38, "r2SCAN": 0.24, "r2SCAN_in_the_large_cell": 0.22}, "below_conduction_band_in_HSE06_eV": 0.37}]}}, "states": [{"method": "HSE06, with r²SCAN's change to the finer mesh in its energy", "charge": 3, "stable_for_fermi_levels_eV": null, "net_spin_μB": 0, "structure": "One C lies 0.89 Å from a 4-fold site of Ge, with 1 N at 1.16 Å and 1 Ge at 1.98 Å. One N lies 0.83 Å from a 4-fold site of Ge, with 1 C at 1.16 Å and 1 Ge at 1.99 Å. A 4-fold site of Ge is empty, 2.96 Å from the C and 2.88 Å from the N. Those two atoms are 1.16 Å apart.", "energy_eV": {"HSE06": 7963.194}, "of_which_Kumagai_Oba_correction_eV": 0.251}, {"method": "HSE06", "charge": 2, "stable_for_fermi_levels_eV": null, "net_spin_μB": 1, "structure": "One C lies 0.66 Å from a 4-fold site of Ge, with 1 N at 1.21 Å and 2 Ge at 2.15 Å. One N lies 0.91 Å from a 4-fold site of Ge, with 1 C at 1.21 Å and 1 Ge at 1.89 Å. A 4-fold site of Ge is empty, 3.02 Å from the C and 2.99 Å from the N. Those two atoms are 1.21 Å apart. Its largest moments, in μB, are 0.40 on N, 0.11 on Ge and 0.11 on Ge.", "energy_eV": {"HSE06": 7962.364}, "of_which_Kumagai_Oba_correction_eV": 0.041}, {"method": "HSE06", "charge": 1, "stable_for_fermi_levels_eV": null, "net_spin_μB": 0, "structure": "One C lies 0.64 Å from a 4-fold site of Ge, with 3 Ge at 1.95 to 1.96 Å. One N lies 0.60 Å from a 4-fold site of Ge, with 3 Ge at 1.93 to 1.94 Å. Those two atoms are 3.70 Å apart.", "energy_eV": {"HSE06": 7962.034}, "of_which_Kumagai_Oba_correction_eV": -0.046}, {"method": "HSE06, with r²SCAN's change to the finer mesh in its energy", "charge": 0, "stable_for_fermi_levels_eV": [0.0, 0.36], "net_spin_μB": 1, "structure": "One C lies 0.62 Å from a 4-fold site of Ge, with 3 Ge at 1.99 Å. One N lies 0.57 Å from a 4-fold site of Ge, with 3 Ge at 1.94 Å. Those two atoms are 3.64 Å apart. Its largest moments, in μB, are 0.64 on C.", "energy_eV": {"HSE06": 7961.869}, "of_which_Kumagai_Oba_correction_eV": 0, "nearest_atoms": ["C -1.05 1.05 -1.05", "N 1.05 -1.05 1.05", "Ge 2.01 0.33 2.01", "Ge 2.01 -2.01 -0.33", "Ge -0.34 -2.01 2.01", "Ge -2.00 -0.42 -2.00", "Ge -2.00 2.00 0.42", "Ge 0.42 2.00 -2.00"], "next_state_found": {"method": "HSE06, with r²SCAN's change to the finer mesh in its energy", "higher_by_eV": {"HSE06": 0.36}, "net_spin_μB": 1, "structure": "One N lies between the sites, with 1 C at 1.24 Å and 1 Ge at 1.85 Å. One C lies 0.64 Å from a 4-fold site of Ge, with 1 N at 1.24 Å and 2 Ge at 2.04 to 2.10 Å. A 4-fold site of Ge is empty, 3.04 Å from the N and 3.00 Å from the C. Those two atoms are 1.24 Å apart. Its largest moments, in μB, are 0.37 on Ge."}}, {"method": "HSE06, with r²SCAN's change to the finer mesh in its energy", "charge": -1, "stable_for_fermi_levels_eV": [0.36, 0.54], "net_spin_μB": 0, "structure": "One N lies 0.66 Å from a 4-fold site of Ge, with 3 Ge at 1.93 Å. One C lies 0.57 Å from a 4-fold site of Ge, with 3 Ge at 1.94 Å. Those two atoms are 3.68 Å apart.", "energy_eV": {"HSE06": 7962.23}, "of_which_Kumagai_Oba_correction_eV": 0.145, "nearest_atoms": ["N 1.06 1.06 -1.06", "C -1.06 -1.06 1.06", "Ge -0.37 1.98 -1.98", "Ge 1.98 -0.37 -1.98", "Ge 1.98 1.98 0.37", "Ge 0.34 -2.01 2.01", "Ge -2.01 0.34 2.01", "Ge -2.01 -2.01 -0.34"], "next_state_found": {"method": "HSE06, with r²SCAN's change to the finer mesh in its energy", "higher_by_eV": {"HSE06": 0.18}, "net_spin_μB": 2, "structure": "One N lies between the sites, with 1 C at 1.23 Å and 1 Ge at 1.85 Å. One C lies 0.64 Å from a 4-fold site of Ge, with 1 N at 1.23 Å and 2 Ge at 2.04 to 2.10 Å. A 4-fold site of Ge is empty, 3.04 Å from the N and 2.99 Å from the C. Those two atoms are 1.23 Å apart. Its largest moments, in μB, are 0.28 on Ge, 0.28 on Ge and 0.26 on Ge."}}, {"method": "HSE06, with r²SCAN's change to the finer mesh in its energy", "charge": -2, "stable_for_fermi_levels_eV": [0.54, 0.57], "net_spin_μB": 1, "structure": "One N lies between the sites, with 1 C at 1.23 Å and 1 Ge at 1.85 Å. One C lies 0.64 Å from a 4-fold site of Ge, with 1 N at 1.23 Å and 2 Ge at 2.05 to 2.10 Å. A 4-fold site of Ge is empty, 3.06 Å from the N and 2.99 Å from the C. Those two atoms are 1.23 Å apart. Its largest moments, in μB, are 0.21 on Ge and 0.14 on Ge.", "energy_eV": {"HSE06": 7962.775}, "of_which_Kumagai_Oba_correction_eV": 0.416, "nearest_atoms": ["N 0.01 1.00 0.65", "C -1.00 0.33 0.41", "Ge 1.19 1.64 1.92", "Ge 2.18 -0.22 -2.18", "Ge -0.15 -2.56 -2.20", "Ge 2.19 -2.56 0.06", "Ge -1.99 1.36 -1.07", "Ge -1.82 -1.20 1.60", "Ge 2.54 2.96 0.36", "Ge -0.39 2.96 3.24", "Ge -3.29 2.90 0.34"]}, {"method": "HSE06, with r²SCAN's change to the finer mesh in its energy", "charge": -3, "stable_for_fermi_levels_eV": [0.57, 0.75], "net_spin_μB": 0, "structure": "One C lies 0.63 Å from a 4-fold site of Ge, with 1 N at 1.23 Å and 2 Ge at 2.05 to 2.10 Å. One N lies between the sites, with 1 C at 1.23 Å and 1 Ge at 1.85 Å. A 4-fold site of Ge is empty, 2.99 Å from the C and 3.05 Å from the N. Those two atoms are 1.23 Å apart.", "energy_eV": {"HSE06": 7963.343}, "of_which_Kumagai_Oba_correction_eV": 0.794, "nearest_atoms": ["C -0.33 1.00 -0.41", "N -1.00 -0.01 -0.65", "Ge -1.62 -1.20 -1.92", "Ge 0.25 -2.14 2.17", "Ge 2.44 -2.18 -0.07", "Ge 2.43 0.16 2.23", "Ge -1.35 1.99 1.07", "Ge 1.20 1.82 -1.60", "Ge -2.95 -2.54 -0.37", "Ge -2.96 0.38 -3.24", "Ge -2.89 3.29 -0.34"]}], "search": {"charges_tried": [-5, -4, -3, -2, -1, 0, 1, 2, 3], "r2SCAN_relaxations_in_the_small_cell": 519, "r2SCAN_relaxations_in_the_main_cell": 51, "HSE06_relaxations": 16}, "host_crystal": {"lattice": "relaxed in r²SCAN", "primitive_cell_Å": ["0.0000 2.8377 -2.8377", "-2.8373 -2.8377 0.0000", "0.0000 2.8377 2.8377"], "atoms_Å": ["Ge -2.1280 0.7094 -2.1283", "Ge -0.7093 2.1283 2.1283"], "static_permittivity_in_r2SCAN_xx_yy_zz": [17.6, 17.6, 17.6], "supercells": {"small": {"atoms": 64, "nearest_image_Å": 11.3}, "main": {"atoms": 216, "nearest_image_Å": 17.0, "matrix": [[3, 6, 3], [3, 0, 3], [3, 0, -3]], "k_point": [0.23, -0.23, -0.25]}, "large": {"atoms": 440, "nearest_image_Å": 23.7}}}, "run_times": ["search of many r²SCAN relaxations, four at a time, in the small cell, 12 runs (64 atoms): 1,290 to 2,871 s each on 16 vCPUs (AMD EPYC).", "r²SCAN relaxation, in the main cell: 79 s on 32 vCPUs (AMD EPYC).", "r²SCAN relaxation, in the main cell, 54 runs: 6 to 36 s each on one H100.", "HSE06 band edges, in the primitive cell (2 atoms): 10 s on 32 vCPUs (AMD EPYC).", "r²SCAN band edges, in the primitive cell, 2 runs (2 atoms): 6 to 20 s each on 32 vCPUs (AMD EPYC).", "HSE06 relaxation, in the main cell, 17 runs: 16 to 79 s each on one H100.", "r²SCAN single point, in the main cell on 2×2×2 k-points: 239 s on 32 vCPUs (AMD EPYC).", "r²SCAN single point, in the main cell on 2×2×2 k-points, 30 runs: 11 to 33 s each on one H100.", "r²SCAN single point, in the main cell, 13 runs: 5 to 9 s each on one H100.", "r²SCAN relaxation, in the large cell, 6 runs: 14 to 76 s each on one H100."]}